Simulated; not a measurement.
{"formula": "Mg14NiFeO16", "space_group": "P4/mmm", "property": "refractive index and optical absorption", "method": {"name": "r²SCAN+U by independent particles, moved to HSE06's gap, without excitons, local fields, phonons or spin–orbit coupling", "program": "dft", "known_error": "We have no test on magnets, and in our tests on 54 other crystals with direct gaps over 1.2 eV, it missed the refractive index measured below the gap by 3% on average."}, "notes": ["In a magnet one shift for all transitions is crude, and those within an ion's own shell, which colour many such crystals, are missing.", "The onsets share the error of HSE06's gap. In our tests on 44 magnetic insulators of 3d metals, HSE06 missed the measured gap, mostly an edge of absorption, by 0.7 eV on average, and was usually too wide.", "The remaining notes are on the crystal's structure and ground state.", "In our tests on oxides, the gap in r²SCAN with a U missed measured ones by 0.5 eV on average, and was about as often too wide as too narrow.", "r²SCAN+U can choose the wrong magnetic order, or give one to a crystal that really has none."], "caution": "Some of these results are doubtful; see the notes after them.", "structure": {"cell": {"a": 8.44, "c": 4.2}, "sites": [["Mg", "2e", 0, 0.5, 0.5], ["Mg", "4k", 0.2495, 0.2495, 0.5], ["Mg", "4l", 0.2485, 0, 0], ["Mg", "4n", 0.2471, 0.5, 0], ["Ni", "1b", 0, 0, 0.5], ["Fe", "1d", 0.5, 0.5, 0.5], ["O", "1a", 0, 0, 0], ["O", "1c", 0.5, 0.5, 0], ["O", "2f", 0, 0.5, 0], ["O", "4j", 0.2502, 0.2502, 0], ["O", "4m", 0.2502, 0, 0.5], ["O", "4o", 0.2436, 0.5, 0.5]], "relaxed_in": "r²SCAN+U (U = 2.4 eV on Ni and 2.5 eV on Fe)", "starting_structure": "a calculated one from the Materials Project"}, "values": {"refractive_index_at_long_wavelengths": 1.75, "electronic_permittivity": 3.06, "refractive_index_at_589_nm": 1.77, "refractive_index_at_589_nm_by_polarisation": {"across c": 1.76, "along c": 1.79}, "birefringence_at_long_wavelengths": 0.017, "birefringence_at_589_nm": 0.021, "abbe_number": 50, "onset_of_direct_absorption_at_1_per_μm_eV": 4.64, "onset_above_band_gap_eV": 0.99, "onset_of_direct_absorption_at_10_per_μm_eV": 5.28, "direct_absorption_at_589_nm_per_μm": 0, "efficiency_of_an_ideal_solar_cell_0.5_μm_thick_by_direct_absorption_percent": 0.1}, "ground_state": {"method": "r²SCAN+U", "program": "dft", "energy_above_hull_meV_per_atom": 10, "magnetic_order": "antiferromagnetic"}, "notes_on_the_results": {"notes": ["Every transition is moved up by 0.80 eV, which makes the least direct gap 3.66 eV, as in HSE06. That is also its band gap, to within 0.02 eV. The calculated cell, of 64 atoms, is nearly 32 copies of a smaller one, whose bands it folds together, so the least direct gap here may be an indirect gap of that smaller cell.", "The transition across r²SCAN+U's least direct gap is forbidden or nearly so: its Kane energy 2|p|²/m is under 0.01 eV. The first transition at that point whose mean Kane energy is 1 eV or more lies 1.70 eV higher.", "Direct absorption that is under 1 per μm, but can still matter in a thick piece, begins at the least direct gap of 3.66 eV.", "Some polarisation reaches 1 per μm at 4.63 eV, but from 4.75 to 5.15 eV none does, and only at 5.17 eV do they all. By axis, it is first reached at 4.63 eV across c and 5.17 eV along c. In between, the strongest absorption falls back to 0.02 per μm, at 4.79 eV.", "Up to 11 eV, the mean ε₂, smoothed by 0.1 eV, has a peak of 0.67 at 5.4 eV.", "A weaker band lies below the main absorption, and the onset at 1 per μm may be either's.", "The remaining notes are on the crystal's structure and ground state.", "The lowest calculated mixture of competing phases rests on the fitted energy of Ni, with which that metal's compounds are usually off by 0.1 eV for each of its atoms, and seldom by over 0.3. Alloys and other metal-rich compounds of Ni are left out in r²SCAN+U, and one of them might lower the mixture."]}, "run_times": {"this_property": ["HSE06 single point with band energies (64 atoms, 8 k-points, bands at 2 k-points, spin-polarised): 42 s on 32 vCPUs (AMD EPYC).", "r²SCAN+U single point with independent-particle optics (64 atoms, 5×5×5 k-mesh, 439 bands, k·p interpolation between the k-points, spin-polarised): 2.8 min on 16 vCPUs (AMD EPYC).", "r²SCAN+U single point with independent-particle optics (64 atoms, 5×5×5 k-mesh, 1 k-point for the optics, 108 empty bands, spin-polarised): 76 s on 16 vCPUs (AMD EPYC).", "Together these used 88 vCPU-minutes."]}}